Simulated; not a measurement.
{"formula": "Nb4MnPt5", "space_group": "P4/mmm", "property": "orbital make-up of the electronic states", "method": {"name": "r²SCAN, with Löwdin's projections of the states", "program": "our DFT code", "known_error": "In our tests on 61 crystals, our DFT code and VASP agreed within 0.05 eV on a centre and 1 point on a share nine times in ten, but another choice of orbitals often changes a share by 10 to 60% of itself, and typically moves a centre by 0.1 eV, or by 0.3 for an early metal's d and 0.7 for a metal's p."}, "notes": ["Our DFT code projects the states on free atoms' orbitals, made orthogonal by Löwdin's method, and our own script averages over energy, so counts and shares are approximate.", "A shell's centre is the mean energy of the middle 80% of its filled states, over all its element's atoms, and its marks are the means around their 10% and 90% points. Its count includes its share of the bonds, so a formally empty shell has one too.", "Energies are from the Fermi level, and states are counted down to −12 eV, or −17 for Nb 4d. A shell may have gaps between its marks, so its centre is a mean and needn't be a level. Weight in a distant band can pull a mark far out, and the centre too.", "Densities of states are of both spins, and are converged to about 5%, except beside narrow peaks and in dips. Those at the Fermi level are averaged over about 0.1 eV, so beside a steep edge they take in its tail.", "The rest of the states lies in shells that aren't named, such as most elements' outer s, or in no orbital, as between the atoms. Most metals' empty p shells aren't projected on, so their neighbours' counts and shares take in part of that weight.", "These states are calculated without spin–orbit coupling, which would split Pt 5d.", "The remaining notes are on the crystal's structure and ground state.", "r²SCAN can give a metal moments that are too large, or that the real one lacks, and can choose the wrong order."], "values": {"filled_shells": {"Nb 4d": {"electrons_per_atom": 4.2, "centre_eV": -2.64, "lower_mark_eV": -5.9, "upper_mark_eV": -0.5}, "Mn 3d": {"electrons_per_atom": 5.5, "centre_eV": -3.39, "lower_mark_eV": -5.5, "upper_mark_eV": -1.5}, "Pt 5d": {"electrons_per_atom": 8.9, "centre_eV": -4.17, "lower_mark_eV": -5.9, "upper_mark_eV": -2.0}}, "states_at_the_fermi_level_per_eV_per_atom": 0.42, "mean_states_per_eV_per_atom_in_ranges_from_the_fermi_level": {"−1.5 to 0 eV": 0.73, "−0.3 to 0 eV": 0.48, "0 to 0.3 eV": 0.51, "0 to 1.5 eV": 0.72}, "shares_at_the_fermi_level_percent": {"Nb 4d": 57, "Pt 5d": 28, "Mn 3d": 3, "the rest": 11}, "states_at_the_fermi_level_per_eV_per_atom_of_its_element": {"Nb 4d": 0.6, "Mn 3d": 0.15, "Pt 5d": 0.24}}, "structure": {"cell": {"a": 2.812, "c": 20.078}, "sites": [["Nb", "2g", 0, 0, 0.1938], ["Nb", "2g", 0, 0, 0.398], ["Mn", "1a", 0, 0, 0], ["Pt", "1d", 0.5, 0.5, 0.5], ["Pt", "2h", 0.5, 0.5, 0.0937], ["Pt", "2h", 0.5, 0.5, 0.2954]], "relaxed_in": "r²SCAN", "starting_structure": "a calculated one from the Alexandria database"}, "ground_state": {"method": "r²SCAN", "program": "our DFT code", "energy_above_hull_meV_per_atom": 3, "magnetic_order": "antiferromagnetic"}, "notes_on_the_results": {"notes": ["Within 1.5 eV of the Fermi level the density of states, per eV and atom and averaged over about 0.1 eV, is highest (0.99) at the lower end of that range. Within 1.5 eV of the Fermi level it is lowest (0.42) at the Fermi level."]}, "run_times": {"this_property": ["Our DFT code, r²SCAN single point with density of states (20 atoms, 243 k-points, 1,156-point k-mesh for the density of states, spin-polarised): 73 s on 16 vCPUs (AMD EPYC)."]}}